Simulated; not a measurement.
{"material": "amorphous SiO₂/largely crystalline HfO₂ with an oxide layer of 75% Lu and 25% W", "family": "dipole layers between amorphous silica and largely crystalline hafnia", "design": {"dopant": "W", "codopant": "Lu", "share": 75}, "added_cations_1e14_per_cm2": {"Lu": 5.44, "W": 1.81}, "method": "Learned potentials made this structure. NEP89 quenched the two films, and PET-MAD relaxed them, and then, with every mass set to 25 u, melted the middle of the stack at 5000 K, held it at 3200 K for 4.5 ps, cooled it to 1400 K in 9 ps and then to 100 K, and relaxed it. r²SCAN at 500 eV (PAW, Γ point, dipole correction) then relaxed it for up to 12 steps, towards 0.12 eV/Å. Atoms tagged 0 stayed where the potentials put them, and those tagged 2 moved as one body. The undoped stacks' and crystalline oxides' values were calculated beforehand in the DFT code, with the same PAW files. A threshold shift is the vacuum step of a blank, which is the same stack with a layer of HfO₂, less this stack's.", "check_against_measurements": "This method missed its check: for six elements, differences between mean shifts were 0.32 V off, where 0.25 was allowed and predicting no change gives 0.44. That supports a large change's direction, and not its size. The other quantities are unchecked. No measured shift was compared for Lu. No measured shift was compared for W.", "limits": "There is no silicon channel, gate metal or fixed charge, and the layer was put at the interface by hand. The potentials have no explicit long-range electrostatics. PET-MAD's energies favour large dipoles more than r²SCAN's do, so it probably exaggerates differences between layers. The slab's free faces can set its gap. The melt's height is fixed by an assumed volume for each oxide, which the added thickness mostly repeats.", "note": "This is one small glass. Its step scatters from glass to glass by 0.6 to 1.2 V, depending on the layer, so only the mean of many is a prediction. A state's shares are as the DFT code divides it among the atoms, and another division would give other shares.", "zero_of_the_shifts": "The blank only adds HfO₂ to HfO₂, which should shift nothing, yet its vacuum step lies 0.26 ± 0.05 V from that of the stack with no layer, for an unknown cause. So the zero of these shifts is unsure by about that much, and those from the blank were mostly more negative than the measured ones. This layer's mean shift is negative from the blank and positive from the stack with no layer, so the calculation doesn't show which way it moves a threshold.", "threshold_shift_of_all_cells_V": {"mean": -0.104, "standard_error": 0.07, "cells": 127, "mean_from_the_stack_with_no_layer": 0.164}, "r2SCAN": {"vacuum_step_hafnia_less_silica_eV": 0.549, "slab_gap_eV": 2.752, "highest_filled_state_shares": {"O": 0.95, "Si": 0.0, "Hf": 0.05, "Lu": 0.0, "W": 0.0}, "lowest_empty_state_shares": {"O": 0.38, "Si": 0.02, "Hf": 0.0, "Lu": 0.02, "W": 0.57}, "threshold_shift_V": -2.189, "largest_force_left_eV_per_angstrom": 1.686, "dopants": {"Lu": {"effective_coordination_number": 5.52, "oxygen_bond_angstrom": 2.225, "share_of_its_oxygens_on_Si": 0.58, "share_of_its_oxygens_on_Hf": 0.31}, "W": {"effective_coordination_number": 4.24, "oxygen_bond_angstrom": 1.825, "share_of_its_oxygens_on_Si": 0.5, "share_of_its_oxygens_on_Hf": 0.0}}, "Si_O_Si_bridges": 39, "oxygens_on_one_Si": 17, "O_O_bonds": 0}, "HSE06_on_that_structure": {"vacuum_step_hafnia_less_silica_eV": 0.549, "slab_gap_eV": 3.811}, "structure_from_the_learned_potentials": {"cell_angstrom": [10.5, 10.5, 30.0], "elements": "O O Si O Si O Si O O O O Si O Si O O Si O O O O O O Si O O O O Si O O O Si Si Si O O Si O O Si O Si O O Si Si O O Si O Si Si O Si Si O O O O O O O O O O O Si O O Si Si O O Hf Hf O O O Hf Hf O O O O Hf Hf O Hf O Hf Hf O O O O O O O Hf Hf O O O O O O O O O Hf Hf O O O Hf Hf O O Hf O Hf O O O O Hf O Hf Hf O Hf Hf O O O O O Hf O Hf O O O Lu O O O O O O W O W O O Lu O Lu O O O Lu Lu O Lu O", "tags": "00001100111011010101000000110000100001011011001110101111010001100100101011122122111212212221211121221111211112211212122221222111222112221212122111111111111111111111111", "positions_angstrom": [[2.664, 7.051, 7.699], [5.564, 3.476, 8.171], [6.219, 0.589, 7.201], [2.446, 10.055, 9.111], [4.433, 4.308, 11.985], [6.116, 0.203, 10.568], [6.163, 3.412, 6.67], [1.375, 8.033, 5.667], [7.652, 8.209, 14.271], [6.581, 6.751, 10.226], [1.009, 8.086, 10.484], [8.824, 4.387, 7.488], [4.832, 5.871, 11.954], [6.485, 3.871, 14.299], [7.292, 1.156, 8.313], [0.546, 5.248, 11.456], [5.41, 6.345, 6.177], [3.984, 7.233, 9.967], [6.736, 7.254, 5.868], [8.029, 0.014, 15.243], [0.376, 8.959, 7.918], [8.032, 5.595, 8.168], [9.531, 3.603, 8.729], [0.558, 3.048, 8.751], [3.46, 4.846, 8.749], [6.916, 9.828, 6.466], [5.265, 3.729, 13.217], [8.359, 1.737, 10.719], [0.179, 8.973, 6.32], [4.008, 6.889, 5.483], [3.392, 2.081, 8.771], [5.607, 4.732, 5.853], [1.325, 3.87, 11.634], [7.649, 8.38, 6.658], [3.836, 6.4, 8.626], [9.908, 4.815, 6.348], [5.872, 1.86, 6.204], [7.701, 9.818, 13.82], [5.21, 6.528, 7.775], [9.226, 6.814, 12.562], [10.024, 3.741, 15.889], [7.77, 8.082, 8.269], [5.214, 7.113, 11.011], [9.15, 6.543, 10.136], [9.162, 8.438, 6.021], [3.307, 0.58, 8.149], [7.842, 6.774, 9.223], [10.164, 2.37, 14.862], [0.719, 2.622, 12.478], [0.934, 4.253, 6.242], [2.822, 4.127, 12.159], [4.21, 3.451, 9.035], [7.27, 1.041, 9.908], [5.969, 3.583, 15.838], [0.99, 9.286, 9.428], [5.306, 10.121, 11.937], [0.987, 2.714, 5.621], [4.723, 3.484, 10.593], [1.383, 4.032, 7.772], [1.86, 5.415, 5.609], [4.829, 0.07, 7.897], [1.335, 3.014, 10.182], [0.359, 10.424, 10.493], [2.594, 0.757, 6.694], [7.766, 3.491, 6.689], [7.46, 2.598, 14.037], [0.278, 0.039, 5.813], [2.464, 6.873, 6.079], [5.307, 8.505, 11.776], [0.528, 1.597, 8.002], [9.439, 5.631, 11.459], [1.073, 1.298, 6.472], [4.807, 5.182, 18.953], [1.984, 1.72, 18.797], [8.684, 5.246, 20.351], [2.415, 8.738, 24.097], [0.945, 8.742, 22.703], [10.376, 7.891, 14.436], [8.916, 8.75, 22.496], [2.417, 1.737, 24.096], [8.666, 8.775, 20.318], [10.071, 0.001, 20.79], [7.252, 5.134, 18.778], [1.269, 10.49, 24.517], [2.226, 10.494, 20.613], [2.416, 5.235, 24.094], [10.333, 3.488, 22.981], [2.273, 3.512, 20.527], [7.67, 5.24, 24.081], [3.714, 6.987, 24.466], [5.079, 6.989, 22.991], [3.339, 1.744, 20.377], [3.713, 10.488, 24.471], [7.525, 3.479, 20.69], [0.888, 0.153, 16.374], [6.005, 7.042, 17.072], [8.916, 1.739, 22.498], [7.537, 0.063, 20.441], [0.948, 5.237, 22.698], [5.077, 10.489, 22.993], [3.357, 5.262, 20.379], [6.115, 0.057, 17.054], [4.815, 8.782, 18.979], [1.984, 5.346, 18.832], [3.662, 8.743, 22.51], [7.538, 7.0, 20.5], [10.05, 7.019, 20.859], [4.759, 3.491, 20.929], [7.272, 5.327, 14.402], [6.191, 8.74, 22.697], [5.08, 3.488, 22.99], [0.841, 3.521, 18.973], [10.003, 1.679, 18.778], [6.194, 1.737, 22.704], [10.07, 3.486, 20.729], [10.335, 6.989, 22.979], [3.381, 8.77, 20.393], [8.966, 6.992, 24.449], [6.523, 10.487, 24.515], [7.668, 8.74, 24.082], [8.919, 5.241, 22.496], [5.97, 7.028, 19.152], [1.269, 3.489, 24.517], [8.965, 10.492, 24.459], [3.665, 1.736, 22.51], [4.756, 0.019, 20.846], [0.832, 10.499, 19.105], [1.995, 8.72, 18.823], [7.671, 1.738, 24.086], [10.331, 10.492, 22.983], [3.714, 3.484, 24.466], [5.977, 0.053, 19.092], [8.707, 1.774, 20.287], [6.194, 5.24, 22.696], [6.524, 3.492, 24.512], [1.272, 6.986, 24.512], [4.76, 6.987, 20.845], [8.964, 3.49, 24.452], [0.831, 7.016, 19.262], [3.665, 5.235, 22.51], [6.005, 3.49, 19.372], [0.947, 1.74, 22.701], [6.525, 6.991, 24.51], [7.317, 8.757, 18.701], [1.92, 0.937, 11.52], [4.794, 1.82, 18.965], [10.019, 8.735, 18.839], [9.967, 5.087, 14.847], [2.244, 7.018, 20.716], [1.05, 10.477, 13.328], [3.87, 0.297, 11.909], [9.062, 6.736, 14.567], [8.809, 10.135, 12.689], [1.03, 1.041, 14.891], [8.612, 6.92, 16.303], [8.668, 4.294, 11.807], [7.245, 1.762, 16.341], [8.57, 3.592, 16.534], [8.978, 2.392, 12.634], [9.998, 5.358, 18.864], [7.276, 1.953, 18.599], [6.245, 10.35, 13.241], [7.101, 5.29, 16.673], [7.146, 8.76, 16.592], [0.733, 3.672, 16.889], [10.42, 8.794, 12.229], [2.558, 1.78, 14.884]]}, "structure_after_r2SCAN": {"cell_angstrom": [10.5, 10.5, 30.0], "elements": "O O Si O Si O Si O O O O Si O Si O O Si O O O O O O Si O O O O Si O O O Si Si Si O O Si O O Si O Si O O Si Si O O Si O Si Si O Si Si O O O O O O O O O O O Si O O Si Si O O Hf Hf O O O Hf Hf O O O O Hf Hf O Hf O Hf Hf O O O O O O O Hf Hf O O O O O O O O O Hf Hf O O O Hf Hf O O Hf O Hf O O O O Hf O Hf Hf O Hf Hf O O O O O Hf O Hf O O O Lu O O O O O O W O W O O Lu O Lu O O O Lu Lu O Lu O", "tags": "00001100111011010101000000110000100001011011001110101111010001100100101011122122111212212221211121221111211112211212122221222111222112221212122111111111111111111111111", "positions_angstrom": [[2.664, 7.051, 7.699], [5.564, 3.476, 8.171], [6.219, 0.589, 7.201], [2.446, 10.055, 9.111], [4.434, 4.325, 11.971], [6.191, 0.078, 10.495], [6.163, 3.412, 6.67], [1.375, 8.033, 5.667], [7.618, 8.377, 14.002], [6.627, 6.8, 10.249], [1.015, 8.169, 10.548], [8.824, 4.387, 7.488], [4.784, 5.891, 11.876], [6.458, 4.045, 14.329], [7.292, 1.156, 8.313], [0.59, 5.266, 11.461], [5.41, 6.345, 6.177], [4.025, 7.292, 9.92], [6.736, 7.254, 5.868], [7.799, 0.112, 15.345], [0.376, 8.959, 7.918], [8.032, 5.595, 8.168], [9.531, 3.603, 8.729], [0.558, 3.048, 8.751], [3.46, 4.846, 8.749], [6.916, 9.828, 6.466], [5.28, 3.809, 13.198], [8.308, 1.813, 10.697], [0.179, 8.973, 6.32], [4.008, 6.889, 5.483], [3.392, 2.081, 8.771], [5.607, 4.732, 5.853], [1.324, 3.866, 11.647], [7.649, 8.38, 6.658], [3.836, 6.4, 8.626], [9.908, 4.815, 6.348], [5.872, 1.86, 6.204], [7.65, 10.019, 13.867], [5.21, 6.528, 7.775], [9.238, 6.922, 12.476], [9.843, 3.955, 15.712], [7.77, 8.082, 8.269], [5.23, 7.152, 11.002], [9.226, 6.557, 10.068], [9.162, 8.438, 6.021], [3.307, 0.58, 8.149], [7.877, 6.778, 9.232], [10.059, 2.593, 14.726], [0.734, 2.595, 12.467], [0.934, 4.253, 6.242], [2.832, 4.084, 12.138], [4.21, 3.451, 9.035], [7.272, 1.044, 9.904], [5.865, 3.808, 15.824], [0.964, 9.314, 9.438], [5.325, 10.139, 11.884], [0.987, 2.714, 5.621], [4.733, 3.483, 10.582], [1.383, 4.032, 7.772], [1.86, 5.415, 5.609], [4.829, 0.07, 7.897], [1.328, 3.028, 10.173], [0.289, 10.492, 10.399], [2.594, 0.757, 6.694], [7.766, 3.491, 6.689], [7.449, 2.788, 14.074], [0.278, 0.039, 5.813], [2.464, 6.873, 6.079], [5.293, 8.52, 11.809], [0.528, 1.597, 8.002], [9.494, 5.702, 11.442], [1.073, 1.298, 6.472], [3.543, 5.522, 18.643], [0.663, 1.976, 18.644], [7.392, 5.504, 20.147], [1.163, 9.056, 23.832], [-0.307, 9.059, 22.439], [10.255, 8.031, 14.395], [7.664, 9.068, 22.231], [1.165, 2.054, 23.832], [7.372, 9.088, 20.169], [8.828, 0.295, 20.533], [6.022, 5.369, 18.564], [0.018, 10.808, 24.253], [1.018, 10.758, 20.376], [1.164, 5.552, 23.83], [9.081, 3.806, 22.716], [1.079, 3.82, 20.226], [6.418, 5.558, 23.816], [2.462, 7.305, 24.202], [3.827, 7.307, 22.726], [2.144, 2.002, 20.131], [2.461, 10.806, 24.207], [6.245, 3.786, 20.508], [0.433, 0.242, 16.061], [5.701, 7.338, 16.906], [7.664, 2.057, 22.234], [6.275, 0.43, 20.219], [-0.304, 5.555, 22.433], [3.825, 10.807, 22.729], [2.158, 5.614, 20.122], [5.692, 0.336, 16.939], [3.543, 9.074, 18.558], [0.678, 5.689, 18.656], [2.41, 9.061, 22.246], [6.293, 7.234, 20.267], [8.802, 7.365, 20.582], [3.522, 3.802, 20.637], [7.192, 5.545, 14.374], [4.939, 9.058, 22.433], [3.828, 3.806, 22.726], [-0.254, 3.831, 18.695], [8.601, 1.718, 18.272], [4.942, 2.055, 22.44], [8.831, 3.747, 20.354], [9.083, 7.307, 22.715], [2.209, 9.059, 20.095], [7.714, 7.31, 24.184], [5.271, 10.805, 24.251], [6.416, 9.058, 23.818], [7.667, 5.559, 22.231], [4.832, 7.275, 18.781], [0.017, 3.807, 24.253], [7.713, 10.81, 24.194], [2.414, 2.054, 22.246], [3.531, 0.286, 20.569], [-0.414, 10.76, 18.907], [0.666, 9.02, 18.563], [6.419, 2.056, 23.822], [9.079, 10.81, 22.719], [2.462, 3.802, 24.202], [4.791, 0.311, 18.763], [7.449, 2.095, 20.022], [4.942, 5.558, 22.432], [5.272, 3.81, 24.247], [0.02, 7.304, 24.247], [3.549, 7.326, 20.546], [7.712, 3.808, 24.187], [-0.427, 7.344, 19.018], [2.413, 5.553, 22.246], [4.748, 3.798, 19.066], [-0.305, 2.058, 22.437], [5.273, 7.309, 24.246], [5.975, 9.061, 18.726], [1.935, 0.938, 11.424], [3.571, 2.068, 18.665], [8.586, 9.078, 18.491], [9.837, 5.283, 14.712], [1.012, 7.356, 20.445], [1.153, 10.518, 13.206], [3.911, 0.348, 11.758], [8.871, 6.924, 14.494], [8.869, 10.455, 12.877], [0.874, 1.183, 14.702], [8.446, 7.187, 16.22], [8.705, 4.376, 11.776], [7.11, 1.983, 16.528], [8.432, 3.863, 16.465], [8.903, 2.461, 12.646], [8.632, 5.725, 18.516], [6.133, 2.398, 18.435], [6.248, 10.512, 13.149], [6.94, 5.568, 16.779], [6.934, 9.065, 16.817], [0.486, 3.924, 16.786], [10.374, 8.915, 12.3], [2.397, 1.828, 15.056]]}, "run_times": ["melt and quench of 2 cells with the learned potential PET-MAD, 64 runs (167 atoms): 3,317 to 6,830 s each on 4 vCPUs (AMD EPYC).", "r²SCAN relaxation, 128 runs (167 atoms): 148 to 882 s each on 16 vCPUs (AMD EPYC, Intel Xeon).", "HSE06 single point, 4 runs (167 atoms): 535 to 853 s each on 16 vCPUs (AMD EPYC, Intel Xeon)."]}